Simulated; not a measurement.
{"formula": "GaAlS3", "space_group": "Cc", "property": "surface energy and band edges", "of": {"face": "(2 0 1)", "terminations": ["S, with Al at 0.46 Å and S at 0.98 Å beneath it as cut", "S, with Ga at 0.69 Å beneath it as cut"]}, "method": {"name": "r²SCAN on a slab", "program": "dft"}, "notes": ["The cut isn't flat, but goes round some atoms.", "The cut breaks 4.2 Ga–S (2.31 to 2.32 Å) and 1.4 Al–S (2.30 Å) bonds per nm², for the two new faces together.", "The slab's two sides differ, so its energy and stress are their means, and any pair of numbers is in the order of the terminations.", "The slab is bare and stoichiometric. A learned potential (PET-OMat) chose its cut.", "The remaining notes are on the crystal's structure and ground state.", "The gap in r²SCAN is typically 20 to 30% too narrow, by our tests."], "caution": "Some of these results are doubtful; see the notes after them.", "values": {"mean_surface_energy_J_per_m2": null, "ionisation_energy_eV": null, "electron_affinity_eV": null}, "structure": {"cell": {"a": 11.277, "b": 6.476, "c": 7.04, "beta": 121.31}, "sites": [["Ga", "4a", 0, 0.0996, 0], ["Al", "4a", 0.1583, 0.4325, 0.4885], ["S", "4a", 0.127, 0.09, 0.3844], ["S", "4a", 0.2933, 0.4208, 0.8701], ["S", "4a", 0.4588, 0.0887, 0.3562]], "relaxed_in": "r²SCAN", "starting_structure": "a calculated one, made by putting other elements into a structure from the Materials Project or the Crystallography Open Database and relaxing it with the learned potential PET-OMat", "slab": {"atoms": 60, "thickness_A": 18.4, "surface_cell": {"a": 6.48, "b": 11.54, "gamma": 106.3}}}, "ground_state": {"method": "r²SCAN", "program": "dft", "energy_above_hull_meV_per_atom": 10, "magnetic_order": "none"}, "notes_on_the_results": {"notes": ["As cut, the slab has an electric field inside, from a polar cut or from charge that passes between its sides, and it wasn't relaxed. Another termination of this face needn't have one. Such a field tilts a slab's levels, and makes its energy depend on its thickness. So its figures are unreliable, and none is given as a value.", "The remaining notes are on the crystal's structure and ground state.", "The crystal lies 10 meV per atom above another structure of this formula, one built by analogy with a form of GaCrSe₃, in space group Pnma."], "on_the_method": {"known_error": "None applies, since it gives no value."}}, "run_times": {"this_property": ["The learned potential PET-OMat, first guess at the structure, which DFT may not use (10 atoms): 11 s on 4 vCPUs (AMD EPYC).", "The learned potential PET-OMat, screening and relaxations of candidate slabs, 4 runs (at most 128 atoms): from 75 s (1 face) to 6.6 min (14 faces) on 16 vCPUs, summing to 11 min.", "r²SCAN single point, 16 runs: from 20 s (30 atoms, 12 k-points, cell with vacuum) to 5.3 min (80 atoms, 40 k-points, cell with vacuum) on 16 vCPUs, summing to 18 min.", "r²SCAN single point, 6 runs: from 8 s (10 atoms, 72 k-points) to 51 s (40 atoms, 4 k-points, cell with vacuum) on 4 vCPUs, summing to 2.5 min.", "r²SCAN relaxation in a fixed cell, 7 runs (cell with vacuum): from 18 s (30 atoms, 9 k-points, 7 steps) to 5.0 min (40 atoms, 36 k-points, 7 steps) on 16 vCPUs, summing to 8.3 min.", "r²SCAN single point with band energies, 3 runs (cell with vacuum): from 52 s (60 atoms, 9 k-points, bands at 17 k-points) to 96 s (40 atoms, 72 k-points, bands at 20 k-points) on 16 vCPUs, summing to 3.8 min.", "r²SCAN single point with band energies, 2 runs (10 atoms, bands at 1 k-point): 6 s (48 k-points) and 7 s (36 k-points) on 4 vCPUs (AMD EPYC).", "HSE06 single point with band energies (10 atoms, 48 k-points, bands at 5 k-points): 17 s on 16 vCPUs (AMD EPYC).", "HSE06 single point, 3 runs (cell with vacuum): from 35 s (40 atoms, 4 k-points) to 99 s (30 atoms, 12 k-points) on 16 vCPUs, summing to 3.3 min.", "Together these used 12 vCPU-hours.", "These runs were for 5 cuts of its faces together."]}}